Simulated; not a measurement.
{"formula": "SiC", "space_group": "P6_3mc", "property": "refractive index and optical absorption", "method": {"name": "r²SCAN by independent particles, moved to HSE06's gap, without excitons, local fields, phonons or spin–orbit coupling", "program": "dft", "known_error": "In our tests on 54 crystals with direct gaps over 1.2 eV, it missed the refractive index measured below the gap by 3% on average, while Abbe numbers were about a quarter too high, and absorption near the edge was often only half the measured."}, "notes": ["The onsets share the error of HSE06's gap. In our tests on 150 semiconductors to which it gave 1 to 4 eV, HSE06 missed the measured gap by 0.3 eV on average, and was up to about 1 eV too narrow in ionic ones.", "The remaining notes are on the crystal's structure and ground state.", "The gap in r²SCAN is typically 20 to 30% too narrow, by our tests."], "caution": "The crystal's structure or ground state is in some doubt; see the notes after the results.", "structure": {"cell": {"a": 3.078, "c": 40.289}, "sites": [["Si", "2a", 0, 0, 0], ["Si", "2a", 0, 0, 0.125], ["Si", "2a", 0, 0, 0.2501], ["Si", "2b", "1/3", "2/3", 0.0625], ["Si", "2b", "1/3", "2/3", 0.3125], ["Si", "2b", "1/3", "2/3", 0.4376], ["Si", "2b", "1/3", "2/3", 0.6876], ["Si", "2b", "1/3", "2/3", 0.8751], ["C", "2a", 0, 0, 0.0469], ["C", "2a", 0, 0, 0.1719], ["C", "2a", 0, 0, 0.297], ["C", "2b", "1/3", "2/3", 0.1095], ["C", "2b", "1/3", "2/3", 0.3594], ["C", "2b", "1/3", "2/3", 0.4844], ["C", "2b", "1/3", "2/3", 0.7346], ["C", "2b", "1/3", "2/3", 0.9221]], "relaxed_in": "r²SCAN", "starting_structure": "a calculated one from the Materials Project"}, "values": {"refractive_index_at_long_wavelengths": 2.5, "electronic_permittivity": 6.25, "refractive_index_at_589_nm": 2.57, "refractive_index_at_589_nm_by_polarisation": {"across c": 2.55, "along c": 2.6}, "birefringence_at_long_wavelengths": 0.036, "birefringence_at_589_nm": 0.043, "abbe_number": 31, "onset_of_direct_absorption_at_1_per_μm_eV": 4.64, "onset_above_band_gap_eV": 1.78, "onset_of_direct_absorption_at_10_per_μm_eV": 5.37, "direct_absorption_at_589_nm_per_μm": 0, "efficiency_of_an_ideal_solar_cell_0.5_μm_thick_by_direct_absorption_percent": 0.0}, "measured": ["Measured on SiC (phase not stated): electronic permittivity 6.7 (table mostly at 300 K).", "Measured on SiC (3C, F-43m): electronic permittivity 6.38 (infrared transmission).", "Measured on SiC (3C, F-43m): electronic permittivity 6.52 (300 K).", "Measured on SiC (moissanite, P63mc): refractive index 2.69 (single crystal).", "Measured on SiC (6H, P63mc): refractive index 2.6488 (at 589 nm, in the basal plane, prism).", "Measured on SiC (carborundum): refractive index 2.69 (single crystal, at 589 nm, along c).", "Measured on SiC (phase not stated): refractive index 2.65 (visible).", "Measured on SiC (hexagonal, P63mc): refractive index 2.6689 (at 532.1 nm, in the basal plane, 298 K).", "Measured on SiC (α): refractive index 2.691 (at 589 nm, along c, mean for alpha-type).", "Measured on SiC (α, wurtzite, P63mc): refractive index 2.65 (300 K).", "Measured on SiC (phase not stated): refractive index 2.6488 (at 589 nm, in the basal plane, uniaxial polytype, not named).", "Measured on SiC (phase not stated): refractive index 2.691 (at 589 nm, along c).", "Measured on SiC (moissanite, P63mc): size of the birefringence 0.043 (synthetic).", "Measured on SiC (phase not stated): size of the birefringence 0.043 (visible).", "Measured on SiC (6-layer polytype, P63mc): size of the birefringence 0.043 (at 589 nm, Thibault's sodium-light value)."], "ground_state": {"method": "r²SCAN", "program": "dft", "energy_above_hull_meV_per_atom": 0, "magnetic_order": "none"}, "notes_on_the_results": {"notes": ["Every transition is moved up by 0.58 eV, which makes the least direct gap 4.08 eV, as in HSE06. The band gap in HSE06 is 2.87 eV, and without phonons nothing is absorbed between the two.", "The transition across r²SCAN's least direct gap, at M, is forbidden or nearly so: its Kane energy 2|p|²/m is under 0.01 eV. The first transition at that point whose mean Kane energy is 1 eV or more lies 0.58 eV higher.", "Direct absorption that is under 1 per μm, but can still matter in a thick piece, begins at the least direct gap of 4.08 eV.", "The polarisations' onsets lie close together: their spread, from where one reaches 1 per μm to where all do, is 0.06 eV.", "Up to 11 eV, the mean ε₂, smoothed, has a peak of 17 at 8.1 eV.", "Sunlight (AM1.5G) offers 2.6 mA/cm² above the band gap of 2.87 eV, of which a film 500 nm thick on a mirror, with no reflection at its front, absorbs 0.0 by direct transitions. With only the radiative loss of a perfect absorber with that gap, a film's efficiency would be 0.0%. With so indirect a gap a real film also absorbs with a phonon's help, as silicon does, and could be far more efficient.", "The remaining notes are on the crystal's structure and ground state.", "One structure of this formula that might lie lower, SiC (a second form in space group R3m, with 98 atoms in its primitive cell), went uncalculated, so the energy above the hull may be too low."]}, "run_times": {"this_property": ["HSE06 single point with band energies (32 atoms, 64 k-points, bands at 2 k-points): 52 s on 16 vCPUs (AMD EPYC).", "r²SCAN single point with independent-particle optics, 2 runs (32 atoms, 81 k-points): 23 s (1 k-point for the optics, 50 empty bands) and 6.1 min (80 empty bands) on 4 vCPUs (AMD EPYC).", "Together these used 40 vCPU-minutes."]}}